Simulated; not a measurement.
{"formula": "Ca3Pd", "space_group": "Pnma", "property": "vacancy", "of": {"defect": "Ca vacancy", "site": ["Ca", "8d", 0.1698, 0.0676, 0.6654], "charge": 0}, "method": {"name": "r²SCAN supercell, relaxed in a fixed cell", "program": "dft", "known_error": "In 25 pure metals the vacancy's energy was 0.3 eV from the measured one on average and up to 1.1 eV off; no alloy or metallic compound was checked, and of magnetic compounds only two oxides, whose O vacancies were 0.3 and 0.9 eV too high."}, "notes": ["It is in a supercell of 48 atoms that repeats every 10.2 Å.", "In the compound the chemical potential of Ca is at most its element's, and wherever it is lower, the vacancy costs less by as much.", "An element's sites are numbered in the order in which the structure lists them."], "caution": "Some of these results are doubtful; see the notes after them.", "values": {"formation_energy_with_its_atom_put_in_its_element_eV": 1.47, "the_same_with_no_atom_moved_eV": 1.77, "element_as": "fcc Ca (space group Fm-3m)", "change_of_net_moment_muB": null}, "structure": {"cell": {"a": 7.716, "b": 9.801, "c": 6.662}, "sites": [["Ca", "4c", 0.0426, 0.25, 0.1456], ["Ca", "8d", 0.1698, 0.0676, 0.6654], ["Pd", "4c", 0.3775, 0.25, 0.9532]], "relaxed_in": "r²SCAN", "starting_structure": "a calculated one from the Materials Project"}, "ground_state": {"method": "r²SCAN", "program": "dft", "energy_above_hull_meV_per_atom": 0, "magnetic_order": "none"}, "notes_on_the_results": {"notes": ["Of the sites that DFT relaxed, the cheapest is Ca2.", "Relaxing moves the nearest atoms: 3 Pd by 0.14 to 0.34 Å outwards; 1 Ca by 0.39 Å inwards.", "A learned potential (PET-OMat) gave DFT its first guesses, and found no other low minimum by pushing the atoms around this vacancy. From the undistorted crystal, DFT reached the same energy. Also relaxed: Ca1, 0.19 eV higher (its largest move is Ca's 0.24 Å). That comparison is only on the relaxation's coarser k-points.", "It came out with a moment of 0.5 μB, which isn't settled, since r²SCAN gives false moments to some non-magnetic metals."]}, "run_times": {"this_property": ["The learned potential PET-OMat, relaxations of a supercell with a vacancy (47 atoms, 2 defect positions): 31 s on 16 vCPUs (AMD EPYC).", "r²SCAN relaxation in a fixed cell, 7 runs (12 k-points): from 38 s (47 atoms, 4 steps) to 8.9 min (47 atoms, spin-polarised, 2 steps) on 16 vCPUs, summing to 28 min.", "r²SCAN single point, 10 runs: from 64 s (16 atoms, 336 k-points) to 39 min (47 atoms, 112 k-points, spin-polarised) on 16 vCPUs, summing to 87 min.", "r²SCAN single point (16 atoms, 36 k-points): 54 s on 4 vCPUs (Intel Xeon).", "Together these used 31 vCPU-hours.", "Its runs, timed or not, include those on the perfect crystal, but not any shared ones behind its element's energy."]}}